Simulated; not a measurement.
{"formula": "Ca4AuZn2", "space_group": "I4/mmm", "property": "relaxed structure and formation energy", "method": {"name": "r²SCAN", "program": "dft", "known_error": "On alloys and other crystals with few anions or none in our tests, it missed measured formation enthalpies by 0.05 eV per atom and volumes by 1.5% on average. Its competing phases and elements may have used any of our builds. Put on one zero, their energies agreed within 0.13 meV per atom in nine of ten, but about one magnetic run in fifty ended in another state."}, "notes": ["A learned potential took the relaxation's first steps, and DFT finished it. No distortion of lower symmetry was looked for, except any that an order of spins or orbitals brings, so the crystal may be unstable against one.", "The values with spin–orbit coupling rest on a further run, with no atom moved and the spins started along c. All the others leave it out.", "The hull is built from a list of measured and predicted phases of these elements, in the same method. Most of those were relaxed by a learned potential and then loosely by DFT, which in a few left the potential's cell as it was.", "In our tests the cohesive energies of 22 transition metals missed by 0.4 eV per atom on average, and a compound carries its elements' errors in proportion.", "The states at the Fermi level are averaged over about 0.1 eV.", "The formation energy is relative to fcc Ca, fcc Au and hcp Zn.", "Our list of phases has no other structure of this formula, so none was compared."], "caution": "Some of these results are doubtful; see the notes after them.", "structure": {"cell": {"a": 7.316, "c": 7.204}, "sites": [["Ca", "8f", 0.25, 0.25, 0.25], ["Au", "2a", 0, 0, 0], ["Zn", "4c", 0, 0.5, 0]], "relaxed_in": "r²SCAN", "before_relaxation": {"source": "a calculated one from the Alexandria database", "space_group": "I4/mmm", "cell": {"a": 7.36, "c": 7.253}, "sites": [["Ca", "8f", 0.25, 0.25, 0.25], ["Au", "2a", 0, 0, 0], ["Zn", "4c", 0, 0.5, 0]]}}, "values": {"formation_energy_eV_per_atom": -0.326, "energy_above_hull_meV_per_atom": 101, "cohesive_energy_eV_per_atom": 2.43, "band_gap_eV": 0.0, "states_at_fermi_level_per_eV_per_atom": 0.6, "unenhanced_sommerfeld_coefficient_mJ_per_K2_per_mol_of_atoms": 1.41, "density_g_per_cm3": 4.2, "volume_Å3_per_atom": 27.54, "magnetic_order": "antiferromagnetic", "kind_of_order_is_decided_in_this_method": true, "net_moment_μB_per_formula_unit": 0.0, "formation_energy_with_spin_orbit_eV_per_atom": -0.331, "band_gap_with_spin_orbit_eV": 0.0, "states_at_fermi_level_with_spin_orbit_per_eV_per_atom": 0.58, "dimensions_of_bonding": 3, "is_polar": false, "nearest_neighbours_Å": {"Ca–Au": 3.15, "Ca–Zn": 3.15}, "neighbours": {"Ca": "2 Au at 3.15 Å, 4 Zn at 3.15 Å and 6 Ca (2 at 3.60 and 4 at 3.66 Å)", "Au": "8 Ca at 3.15 Å [cube]", "Zn": "8 Ca at 3.15 Å"}, "shortest_distances_of_other_pairs_Å": {"Zn–Zn": 3.6, "Au–Zn": 3.66}, "lowest_mixture_of_other_formulas": [{"formula": "Ca5Au2", "space_group": "C2/c", "share_of_atoms": 0.5, "formation_energy_eV_per_atom": -0.573, "structure_is_from": "the Materials Project"}, {"formula": "CaZn", "space_group": "Pnma", "share_of_atoms": 0.286, "formation_energy_eV_per_atom": -0.252, "structure_is_by_analogy": true}, {"formula": "CaZn2", "space_group": "Imma", "share_of_atoms": 0.214, "formation_energy_eV_per_atom": -0.318, "structure_is_from": "the Materials Project"}], "energy_above_that_mixture_meV_per_atom": 101}, "notes_on_the_results": {"notes": ["Only some starts reach its moments, and DFT often gives such a metal moments that the real one lacks, so this one's may not be real."]}, "run_times": {"relaxation_and_ground_state": ["The learned potential PET-MAD, first guess at the structure, which DFT may not use (7 atoms): 11 s on 4 vCPUs (Intel Xeon).", "r²SCAN single point, 10 runs: from 4 s (7 atoms, 192 k-points, light settings) to 74 s (14 atoms, 96 k-points, spin-polarised, light settings) on 4 vCPUs (AMD EPYC), summing to 3.7 min.", "r²SCAN single point, 3 runs (14 atoms, spin-polarised): from 16 s (96 k-points, light settings) to 33 s (108 k-points, light settings) on 16 vCPUs, summing to 80 s.", "r²SCAN relaxation, 2 runs (7 atoms, 4 steps): 10 s (8×8×8 k-mesh) and 15 s (192 k-points, spin-polarised) on 16 vCPUs.", "r²SCAN single point with band energies (14 atoms, 256 k-points, bands at 88 k-points, spin-polarised): 40 s on 16 vCPUs (AMD EPYC).", "r²SCAN single point with density of states (14 atoms, 54 k-points, 432-point k-mesh for the density of states, spin-polarised): 21 s on 16 vCPUs (AMD EPYC).", "r²SCAN+SOC single point with density of states (14 atoms, 54 k-points, 432-point k-mesh for the density of states): 95 s on 16 vCPUs (AMD EPYC).", "Together these used 85 vCPU-minutes."]}}